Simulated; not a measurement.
{"formula": "Li7TaO6", "space_group": "R3", "property": "point defect", "of": {"defect": "N on O's site", "site": ["O", "9b", 0.0487, 0.6766, 0.0949]}, "method": {"name": "r²SCAN supercell at one k-point, searched from several starting structures in PBEsol, corrected for its size, and set against HSE06's band edges", "program": "VASP 6.6.1, with our DFT code for the band edges and the permittivity, and pydefect 0.10.1 for the correction", "known_error": "Twenty-four acceptors' levels were 0.26 eV from measured ones on average, and mostly too deep; formation energies were 0.5 eV off for Schottky and Frenkel pairs, nearly all in halides, and a like calculation of neutral oxygen vacancies was 0.8 eV off."}, "notes": ["The band edges are HSE06's, by our DFT code, 6.1 eV apart. Aligned by the mean electrostatic potential, HSE06's valence-band top lies 0.77 eV below r²SCAN's, and its conduction-band bottom 0.32 eV above r²SCAN's, whose gap is 5.01 eV with the supercell's settings. These values leave out spin–orbit coupling, which narrows the ground state's gap by 0.05 eV. Unless it is said below, a deep level stays put while those edges move, so its depth changes by that edge's shift.", "The remaining notes are on the crystal's structure and ground state.", "In a wide-gap oxide of Ti, V, Nb, Ta, Mo or W, the gap in r²SCAN is typically 0 to 15% below the measured edge of absorption, by our tests."], "caution": "Some of these results are doubtful; see the notes after them.", "values": {"stable_charges": null, "transition_levels": null, "formation_energy_with_fermi_level_at_valence_band_top_eV": null, "formation_energy_with_fermi_level_in_mid_gap_eV": null}, "structure": {"cell": {"a": 5.516, "c": 14.574}, "sites": [["Li", "3a", 0, 0, 0], ["Li", "9b", 0.0059, 0.3893, 0.4619], ["Li", "9b", 0.0163, 0.7291, 0.564], ["Ta", "3a", 0, 0, 0.3475], ["O", "9b", 0.0487, 0.6766, 0.0949], ["O", "9b", 0.0555, 0.3539, 0.932]], "relaxed_in": "r²SCAN", "starting_structure": "a calculated one from the Materials Project"}, "ground_state": {"method": "r²SCAN", "program": "our DFT code", "energy_above_hull_meV_per_atom": 35, "magnetic_order": "none"}, "notes_on_the_results": {"notes": ["Charges from +3 to −1 were calculated, in a supercell of 84 atoms whose images lie 9.7 Å apart. There, at one mean-value k-point, away from Γ, VASP relaxed 19 defect structures with PBEsol, and then, with r²SCAN, the best at each charge that the defect held. A relaxation stops, often at its first step in the second functional, once it is predicted to gain under 4 meV more in the first or 8 meV in the second, and that gain is counted. One that runs out of steps may have up to 50 meV left. The size correction (after Kumagai and Oba) uses a static permittivity of 11.4 to 14.2 by axis. Of two sites it is on the one that is lowest at a charge of −1, by 0.04 eV in PBEsol. Its other charges were started only there, and on another site its levels may differ.", "The defect's levels aren't settled, since at a charge of +3 and +2 the whole cell rearranged. Started from the same rearrangement, the perfect supercell gains nothing that matters in PBEsol, so the rearrangement is the defect's own, and reaches too far for this cell.", "The study goes on without counting those runs of the defect, so none of the numbers below is settled. That leaves no calculated state at a charge of +2, though one there may be stable. It may lie far lower, so any formation energy below may be far too high, and any charge beyond those that were calculated is a guess. As the Fermi level rises through the gap, the defect's charge goes from +3 to +1, then 0, then −1. (+3/+1) isn't settled: at a charge of +2, a state that holds its electron may be missing. Whatever that state's energy, the charges +3 and +1 cross 1.04 eV above the valence-band top and 5.06 eV below the conduction-band bottom. The charge of +1 may not be stable at all, since the state at a charge of +2 may lie lower. (+1/0) lies 1.44 eV above the valence-band top and 4.65 eV below the conduction-band bottom. (0/−1) lies 2.38 eV above the valence-band top and 3.72 eV below the conduction-band bottom. A missing state could only deepen the acceptor level.", "At a charge of −1, it has 1 Ta at 1.87 Å and 5 Li at 1.89 to 2.17 Å, where O had 4 Li at 1.86 to 2.01 Å and 1 Ta at 1.98 Å. At a charge of 0, with one unpaired electron and 71% of the atoms' spin on one N, it has 5 Li at 1.92 to 2.30 Å and 1 Ta at 2.05 Å, where O had 5 Li at 1.86 to 2.38 Å and 1 Ta at 1.98 Å. At a charge of +1, it has 1 O at 1.60 Å, 1 Li at 1.93 Å and 1 Ta at 1.97 Å, where O had 4 Li at 1.86 to 2.01 Å and 1 Ta at 1.98 Å (of which 3 Li are now 2.14 to 3.74 Å away), and lies 0.9 Å off the site, and 2 Li atoms have moved 1.0 Å off their sites. At a charge of +3, it has 1 O at 1.29 Å and 1 Ta at 2.13 Å, where O had 4 Li at 1.86 to 2.01 Å and 1 Ta at 1.98 Å (of which 4 Li are now 2.18 to 4.37 Å away), and lies 1.6 Å off the site, and 2 Li atoms have moved 0.9 to 1.0 Å off their sites.", "Formation energy, not settled: 1.47 eV with the Fermi level in mid-gap (−1.38 eV at the valence-band top and −1.58 eV at the conduction-band bottom), under the conditions of growth that favour the defect most, with chemical potentials, counted from the elements at 0 K, of −1.03 eV for N and −4.30 eV for O, in equilibrium with N₂ gas at 1000 K and 1 bar, solid Li₂O from the Materials Project and solid LiTaN₂ from the Materials Project. Where the energy is below zero, the defect would form until it had moved the Fermi level. These energies put the crystal 35 meV per atom above its competing phases of other formulas, so it is taken as level with them, which narrows the chemical potentials' range or fixes them.", "At a charge of 0 the defect can capture an electron from the conduction-band bottom, which frees 3.72 eV. Its luminescence isn't settled, since its levels aren't, so these numbers are only for information. The atoms then move, by 2.4 amu^½ Å in mass-weighted distance, and give 1.41 eV to phonons, so the emission peaks at 2.31 eV. Of that relaxation, 0.48 eV is the correction for the cell's size, mostly for the ions' polarisation beyond it. The motion and its forces are only those within the cell. By the forces that set off that motion, the phonons' mean energy is 66 meV, and so the Huang–Rhys factor is 21. That makes the band 0.72 eV wide at half its height in the cold, and 0.78 eV at 300 K. The two states' parabolas cross 0.94 eV up, which is the classical barrier to capture without light. Any error in HSE06's gap passes into these energies.", "At a charge of +3 and +2 at least one starting structure didn't settle, or rearranged the whole cell, and is left out.", "These further numbers aren't settled. States at a charge of +3 and +2 aren't counted, since the whole cell rearranged. If they are counted, then by r²SCAN's own states, at +3, +2, +1, 0 and −1, (+3/+2) lies 0.38 eV above the valence-band top, and (+2/0) lies 1.82 eV above the valence-band top.", "No charge more positive than +3 was calculated, though it may reach one, so a level may be missing, and the formation energy too high. Only the nearest neighbours are listed, so longer bonds may be left out."]}, "run_times": {"this_property": ["Our DFT code, HSE06 single point with band energies (14 atoms, 50 k-points, bands at 4 k-points): 29 s on 16 vCPUs (AMD EPYC).", "Our DFT code, r²SCAN single point with band energies (14 atoms, 196 k-points, bands at 4 k-points): 10 s on 4 vCPUs (AMD EPYC).", "Our DFT code, r²SCAN DFPT Γ-point phonons, permittivity and Born charges with their ground state (14 atoms, 4×4×4 k-mesh, further k-points of its own for the field's response): 13 s on 16 vCPUs (AMD EPYC).", "pydefect, finite-size charge corrections, 23 runs: 2 to 3 s each on 4 vCPUs, summing to 57 s.", "Its runs, timed or not, include those on the perfect crystal, and any on an element, but not those behind its hull of competing phases."]}}